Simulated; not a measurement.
{"formula": "Y3Pt2Si4", "space_group": "C2/m", "property": "relaxed structure and formation energy", "method": {"name": "r²SCAN", "program": "dft", "known_error": "On alloys and other crystals with few anions or none in our tests, it missed measured formation enthalpies by 0.05 eV per atom and volumes by 1.5% on average. Its competing phases and elements may have used any of our builds. Put on one zero, their energies agreed within 0.13 meV per atom in nine of ten, but about one magnetic run in fifty ended in another state."}, "notes": ["A learned potential took the relaxation's first steps, and DFT finished it. No distortion of lower symmetry was looked for, except any that an order of spins or orbitals brings, so the crystal may be unstable against one.", "The values with spin–orbit coupling rest on a further run, with no atom moved. All the others leave it out.", "The hull is built from a list of measured and predicted phases of these elements, in the same method. Most of those were relaxed by a learned potential and then loosely by DFT, which in a few left the potential's cell as it was.", "In our tests the cohesive energies of 22 transition metals missed by 0.4 eV per atom on average, and a compound carries its elements' errors in proportion.", "The states at the Fermi level are averaged over about 0.1 eV.", "A label such as Y1 counts that element's sites, in the structure's order.", "The formation energy is relative to hcp Y (ferromagnetic in r²SCAN, unlike the real metal; the moments lower that metal by about 40 meV per Y atom), fcc Pt and diamond Si.", "Our list of phases has no other structure of this formula, so none was compared."], "structure": {"cell": {"a": 10.804, "b": 4.108, "c": 8.152, "beta": 101.25}, "sites": [["Y", "2a", 0, 0, 0], ["Y", "4i", 0.3344, 0, 0.3344], ["Pt", "4i", 0.3912, 0, 0.7219], ["Si", "4i", 0.0534, 0, 0.3873], ["Si", "4i", 0.2759, 0, 0.9379]], "relaxed_in": "r²SCAN", "before_relaxation": {"source": "a guess, made by putting other elements into a known structure and scaling its cell", "space_group": "C2/m", "cell": {"a": 10.848, "b": 4.078, "c": 8.066, "beta": 99.72}, "sites": [["Y", "2a", 0, 0, 0], ["Y", "4i", 0.3344, 0, 0.3393], ["Pt", "4i", 0.3959, 0, 0.7233], ["Si", "4i", 0.0557, 0, 0.385], ["Si", "4i", 0.2712, 0, 0.9281]]}}, "values": {"formation_energy_eV_per_atom": -1.148, "energy_above_hull_meV_per_atom": 9, "cohesive_energy_eV_per_atom": 5.86, "band_gap_eV": 0.0, "states_at_fermi_level_per_eV_per_atom": 0.4, "unenhanced_sommerfeld_coefficient_mJ_per_K2_per_mol_of_atoms": 0.94, "density_g_per_cm3": 7.2, "volume_Å3_per_atom": 19.72, "magnetic_order": "none", "formation_energy_with_spin_orbit_eV_per_atom": -1.144, "band_gap_with_spin_orbit_eV": 0.0, "states_at_fermi_level_with_spin_orbit_per_eV_per_atom": 0.41, "dimensions_of_bonding": 3, "is_polar": false, "nearest_neighbours_Å": {"Pt–Si": 2.35, "Si–Si": 2.35, "Y–Si": 3.09}, "neighbours": {"Y1": "8 Si (2 at 3.10, 2 at 3.12 and 4 at 3.14 Å) and 4 Pt at 3.11 Å", "Y2": "8 Si at 3.09 to 3.17 Å and 4 Pt (1 at 3.09, 1 at 3.10 and 2 at 3.15 Å)", "Pt": "3 Si (1 at 2.35 and 2 at 2.36 Å) and 6 Y at 3.09 to 3.15 Å", "Si1": "1 Si at 2.35 Å, 2 Pt at 2.36 Å and 6 Y (3 at 3.10, 2 at 3.12 and 1 at 3.15 Å)", "Si2": "1 Pt at 2.35 Å, 2 Si at 2.40 Å and 6 Y at 3.09 to 3.17 Å"}, "lowest_mixture_of_other_formulas": [{"formula": "Y2PtSi3", "space_group": "P6/mmm", "share_of_atoms": 0.667, "formation_energy_eV_per_atom": -1.089, "structure_is_by_analogy": true}, {"formula": "YPtSi", "space_group": "Pmmn", "share_of_atoms": 0.333, "formation_energy_eV_per_atom": -1.292, "structure_is_by_analogy": true}], "energy_above_that_mixture_meV_per_atom": 9}, "notes_on_the_results": {"notes": ["No lower state came from starting with parallel spins."]}, "run_times": {"relaxation_and_ground_state": ["The learned potential PET-MAD, first guess at the structure, which DFT may not use (9 atoms): 13 s on 4 vCPUs (AMD EPYC).", "r²SCAN single point, 2 runs (9 atoms): 9 s (60 k-points, spin-polarised) and 9 s (200 k-points, light settings) on 4 vCPUs (AMD EPYC).", "r²SCAN single point, 3 runs (9 atoms): from 7 s (200 k-points, spin-polarised, light settings) to 11 s (576 k-points) on 16 vCPUs (AMD EPYC), summing to 26 s.", "r²SCAN relaxation (9 atoms, 225 k-points, 5 steps): 9 s on 16 vCPUs (AMD EPYC).", "r²SCAN single point with band energies (9 atoms, 240 k-points, bands at 353 k-points): 13 s on 16 vCPUs (AMD EPYC).", "r²SCAN single point with density of states (9 atoms, 128 k-points, 1,024-point k-mesh for the density of states): 7 s on 16 vCPUs (AMD EPYC).", "r²SCAN+SOC single point with density of states (9 atoms, 128 k-points, 1,024-point k-mesh for the density of states): 32 s on 16 vCPUs (AMD EPYC).", "Together these used 25 vCPU-minutes."]}}